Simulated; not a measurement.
{"formula": "Ca3In2Br8", "space_group": "C2/m", "property": "band gap", "method": {"name": "HSE06, without phonons or spin–orbit coupling, but for the values that name the coupling", "program": "dft"}, "notes": ["HSE06's band edges were sought on its k-mesh, at points where the ground state's bands lie at or near their edges, and where its own levels pointed to a narrower gap. So a place that symmetry doesn't fix is usually taken from those bands, and is only rough.", "Coordinates of k are in the reciprocal axes of the conventional cell."], "structure": {"cell": {"a": 15.843, "b": 8.438, "c": 7.337, "beta": 108.14}, "sites": [["Ca", "2a", 0, 0, 0], ["Ca", "4h", 0, 0.258, 0.5], ["In", "4i", 0.2697, 0, 0.839], ["Br", "4i", 0.1044, 0, 0.4034], ["Br", "4i", 0.3843, 0, 0.5523], ["Br", "8j", 0.1065, 0.2374, 0.898]], "relaxed_in": "r²SCAN+rVV10", "starting_structure": "a calculated one from the Alexandria database"}, "values": {"band_gap_eV": 4.23, "gap_type": "indirect, but nearly direct", "valence_top_at": "near k = (1, 0.31, 0)", "conduction_bottom_at": "zone-boundary point k = (1, 0, 0)", "least_direct_gap_eV": 4.24, "least_direct_gap_at": "zone-boundary point k = (1, 0, 0)", "band_gap_with_spin_orbit_eV": 4.17}, "ground_state": {"method": "r²SCAN+rVV10", "program": "dft", "energy_above_hull_meV_per_atom": 40, "band_gap_eV": 3.78, "magnetic_order": "none"}, "notes_on_the_results": {"notes": ["At their nearest, the two edges' k-points lie 0.23 Å⁻¹ apart.", "The gap with spin–orbit coupling is HSE06's, less the 0.06 eV that the coupling takes from the gap in r²SCAN on this structure."], "on_the_method": {"known_error": "In our tests on ten ionic halides to which it gave 4 to 6 eV, HSE06 was 1.1 to 2.6 eV narrower than the measured band gap."}}, "run_times": {"this_property": ["HSE06 single point with band energies (13 atoms, 16 k-points, bands at 7 k-points): 28 s on 16 vCPUs (Intel Xeon).", "r²SCAN single point (13 atoms, 24 k-points): 12 s on 4 vCPUs (Intel Xeon).", "r²SCAN single point (13 atoms, 100 k-points): 10 s on 16 vCPUs (Intel Xeon).", "r²SCAN single point with band energies (13 atoms, 24 k-points, bands at 66 k-points): 18 s on 16 vCPUs (Intel Xeon).", "r²SCAN single point with band energies (13 atoms, 24 k-points, bands at 29 k-points): 25 s on 4 vCPUs (Intel Xeon).", "r²SCAN+SOC single point with band energies (13 atoms, 24 k-points, with a search for the band edges over many further k-points): 68 s on 16 vCPUs (Intel Xeon).", "Together these used 36 vCPU-minutes.", "Of these, the runs added for a study of the band edges with spin–orbit coupling (methods run: r²SCAN, r²SCAN+SOC) used 28 vCPU-minutes.", "A calculation may also rest on runs that weren't added for it."]}}